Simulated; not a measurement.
{"formula": "Sc2TiO5", "space_group": "Pnma", "property": "orbital make-up of the electronic states", "method": {"name": "r²SCAN, with Löwdin's projections of the states", "program": "our DFT code", "known_error": "In our tests on 61 crystals, our DFT code and VASP agreed within 0.05 eV on a centre and 1 point on a share nine times in ten, but another choice of orbitals often changes a share by 10 to 60% of itself, and typically moves a centre by 0.1 eV, or by 0.3 for an early metal's d and 0.7 for a metal's p."}, "notes": ["Our DFT code projects the states on free atoms' orbitals, made orthogonal by Löwdin's method, and our own script averages over energy, so counts and shares are approximate.", "A shell's centre is the mean energy of the middle 80% of its filled states, over all its element's atoms, and its marks are the means around their 10% and 90% points. Its count includes its share of the bonds, so a formally empty shell has one too.", "What a shell has below the lowest energy that is counted, as in the 2s bands of N, O and F, is left out, so its count can be short.", "Energies are from the valence-band top, and states are counted down to −12 eV. A shell may have gaps between its marks, so its centre is a mean and needn't be a level. Weight in a distant band can pull a mark far out, and the centre too.", "The shares of the highest filled and the lowest empty state are means over any states that are degenerate with them. Those within 0.3 eV can differ, since a flatter band nearby can outweigh that state.", "The rest of the states lies in shells that aren't named, such as most elements' outer s, or in no orbital, as between the atoms. Most metals' empty p shells aren't projected on, so their neighbours' counts and shares take in part of that weight.", "The d shell of Sc is wide enough to take in part of the neighbours' states, so its weight in the filled states can be too high.", "The remaining notes are on the crystal's structure and ground state.", "In a wide-gap oxide of Ti, V, Nb, Ta, Mo or W, the gap in r²SCAN is typically 0 to 15% below the measured edge of absorption, by our tests."], "caution": "The crystal's structure or ground state is in some doubt; see the notes after the results.", "values": {"filled_shells": {"Sc 3d": {"electrons_per_atom": 1.1, "centre_eV": -2.41, "lower_mark_eV": -3.7, "upper_mark_eV": -0.8}, "Ti 3d": {"electrons_per_atom": 2.0, "centre_eV": -3.05, "lower_mark_eV": -4.3, "upper_mark_eV": -1.2}, "O 2p": {"electrons_per_atom": 4.9, "centre_eV": -2.02, "lower_mark_eV": -3.8, "upper_mark_eV": -0.5}}, "shares_within_0.3_eV_of_the_valence_band_top_percent": {"O 2p": 93, "Sc 3d": 3, "Ti 3d": 2, "the rest": 2}, "shares_within_0.3_eV_of_the_conduction_band_bottom_percent": {"Ti 3d": 84, "O 2p": 8, "Sc 3d": 7, "the rest": 1}, "shares_of_the_highest_filled_state_percent": {"O 2p": 94, "Sc 3d": 2, "Ti 3d": 1, "the rest": 2}, "shares_of_the_lowest_empty_state_percent": {"Ti 3d": 88, "Sc 3d": 7, "O 2p": 5}}, "structure": {"cell": {"a": 7.02, "b": 3.515, "c": 14.432}, "sites": [["Sc", "4c", 0.0715, 0.25, 0.0968], ["Sc", "4c", 0.1484, 0.25, 0.7264], ["Ti", "4c", 0.1278, 0.25, 0.4285], ["O", "4c", 0.2879, 0.25, 0.3284], ["O", "4c", 0.353, 0.25, 0.5063], ["O", "4c", 0.3706, 0.25, 0.1486], ["O", "4c", 0.4232, 0.25, 0.6855], ["O", "4c", 0.4394, 0.25, 0.9461]], "relaxed_in": "r²SCAN", "starting_structure": "a calculated one from the Alexandria database"}, "ground_state": {"method": "r²SCAN", "program": "our DFT code", "energy_above_hull_meV_per_atom": 32, "magnetic_order": "none"}, "notes_on_the_results": {"notes": ["The remaining notes are on the crystal's structure and ground state.", "The crystal lies 32 meV per atom above another structure of this formula, one from the Materials Project in space group Cmc2_1."]}, "run_times": {"this_property": ["Our DFT code, r²SCAN single point with density of states (32 atoms, 84 k-points, 512-point k-mesh for the density of states): 62 s on 16 vCPUs (AMD EPYC)."]}}